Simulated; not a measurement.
{"formula": "Li8PbO6", "space_group": "R-3", "property": "point defect", "of": {"defect": "Al on Pb's site"}, "method": {"name": "HSE06 supercell at one k-point, with the atoms held where r²SCAN left them after a search in PBEsol, and corrected for its size", "program": "VASP 6.6.1, with our DFT code for the band gap and the permittivities, and pydefect 0.10.1 for the correction", "known_error": "Only two deep acceptors' levels were checked, which were 0.06 and 0.13 eV deeper than measured; it binds localised holes less deeply than our study in r²SCAN, by up to 2 eV in the widest gaps."}, "notes": ["Charges from +3 to −1 were calculated, in a supercell of 90 atoms whose images lie 9.9 Å apart. There, at one mean-value k-point, away from Γ, VASP relaxed 21 defect structures with PBEsol, and then, with r²SCAN, the best at each charge that the defect held. A relaxation stops, often at its first step in the second functional, once it is predicted to gain under 4 meV more in the first or 8 meV in the second, and that gain is counted. One that runs out of steps may have up to 50 meV left. The size correction (after Kumagai and Oba) uses a static permittivity of 11.9 to 12.2 by axis.", "Each charge's spin was chosen at a k-point that splits degenerate levels, and in PBEsol unless another came close there, so a higher one may be the true one. Only the nearest neighbours are listed, so longer bonds may be left out.", "In such a compound of Pb, HSE06's gap may be too wide as well as too narrow, and the levels' depths err with it.", "The remaining notes are on the crystal's structure and ground state.", "The gap in r²SCAN is typically 20 to 30% too narrow, by our tests."], "caution": "Some of these results are doubtful; see the notes after them.", "structure": {"cell": {"a": 5.521, "c": 15.626}, "sites": [["Li", "6c", 0, 0, 0.3491], ["Li", "18f", 0.0199, 0.3712, 0.8787], ["Pb", "3a", 0, 0, 0], ["O", "18f", 0.0083, 0.3559, 0.7507]], "relaxed_in": "r²SCAN", "starting_structure": "a measured one from the Crystallography Open Database"}, "values": {"host_band_gap_eV": 4.08, "stable_charges": null, "transition_levels": [{"charges": "+1/0", "above_valence_band_eV": null, "below_conduction_band_eV": null}, {"charges": "0/-1", "above_valence_band_eV": 0.93, "below_conduction_band_eV": 3.16}]}, "ground_state": {"method": "r²SCAN", "program": "our DFT code", "energy_above_hull_meV_per_atom": 0, "magnetic_order": "none"}, "notes_on_the_results": {"notes": ["VASP then ran HSE06 on four of the defect's structures and on the perfect cell, with the atoms held. Those are the states that were stable in r²SCAN or might become so, and the hybrid hasn't tested any other charge. The valence-band top is the perfect cell's highest level, moved by r²SCAN's step from its k-point to the true top, and the gap of 4.1 eV is HSE06's by our DFT code. These values leave out spin–orbit coupling, which widens the ground state's gap by 0.02 eV.", "The study in r²SCAN has these doubts. At a charge of +1 the second hole comes out 1.32 eV less deep than the first, but from plain r²SCAN, which tends to spread such carriers. So that charge may well lie lower, and its energy and levels aren't settled. By this method a hole also traps itself in the perfect crystal, by 0.64 eV, so no more than the rest of its depth binds it to the defect. The hybrid ran only on its structures, so a level beside a charge of +1 isn't settled here either.", "As the Fermi level rises through the gap, the defect's charge seems to go from +1 to 0, then −1. (+1/0) isn't settled, and came out 0.14 eV above the valence-band top and 3.94 eV below the conduction-band bottom. (0/−1) lies 0.93 eV above the valence-band top and 3.16 eV below the conduction-band bottom.", "Counting from the valence-band top, the study from r²SCAN's energies, in the same gap, has (+1/0) unsettled at 0.32 eV; (0/−1) at 1.64 eV. That study's energy at a charge of 0 isn't plain r²SCAN's, whose self-interaction tends to spread a carrier. The trapped hole's energy is taken from its orbital, as calculated in the same structure without that carrier. Not all of that study's levels are settled.", "At a charge of −1, it has 6 O at 2.02 Å, where Pb had 6 O at 2.19 Å. At a charge of 0, with one unpaired electron and 90% of the atoms' spin on two O, it has 6 O at 1.94 to 2.04 Å, where Pb had 6 O at 2.19 Å. At a charge of +1, with two unpaired electrons and 87% of the atoms' spin on six O, it has 6 O at 1.97 Å, where Pb had 6 O at 2.19 Å.", "With self-interaction taken out, the study in r²SCAN traps a hole 1.64 eV from the valence-band top, at a charge of 0. Methods can differ by half an eV or more on such a carrier, even on one structure."]}, "run_times": {"this_property": ["Our DFT code, r²SCAN single point (15 atoms, 4×4×4 k-mesh): 6 s on 4 vCPUs (AMD EPYC).", "Our DFT code, HSE06 single point with band energies (15 atoms, 50 k-points, bands at 2 k-points): 29 s on 16 vCPUs (AMD EPYC).", "Our DFT code, r²SCAN single point with band energies (15 atoms, 196 k-points, bands at 4 k-points): 7 s on 4 vCPUs (AMD EPYC).", "Our DFT code, r²SCAN DFPT Γ-point phonons, permittivity and Born charges with their ground state (15 atoms, 4×4×4 k-mesh, further k-points of its own for the field's response): 15 s on 16 vCPUs (AMD EPYC).", "pydefect, finite-size charge corrections, 31 runs: 2 to 3 s each on 4 vCPUs, summing to 73 s.", "Its runs, timed or not, include those on the perfect crystal, and the semilocal search for the defect's structures."]}}